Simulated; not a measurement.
{"formula": "Al0.5Mn0.5B2", "space_group": "P6/mmm", "property": "random alloy", "of": {"alloy": "Al1-xMnxB2", "x": 0.5}, "method": {"name": "r²SCAN on a special quasirandom cell of 60 atoms, at 0 K and without the entropy of mixing", "program": "The DFT code, and icet 4.0 for the arrangement", "known_error": "We have no test on such alloys, and in our tests on eight alloys of two metals, the mixing energy missed the measured or fitted one by 17 meV per atom on average, and by 48 in Cu–Au."}, "notes": ["In our tests on metals, r²SCAN made strong magnets' moments 14% too large on average, and gave moments to many that have no magnetic order, which can also shift a mixing energy.", "The distances are means over each shared site's 12 nearest atoms."], "values": {"mixing_energy_meV_per_atom": 35.4, "interaction_parameter_eV_per_shared_site": 0.425, "formation_energy_eV_per_atom": -0.155, "net_spin_moment_μB_per_atom": null, "mean_sizes_of_spin_moments_in_atomic_spheres_μB": {"Mn": 3.21}, "density_g_per_cm3": 4.16, "volume_Å3_per_atom": 8.32, "volume_above_vegards_law_percent": 1.9, "mean_nearest_neighbour_distances_Å": {"Al–B": 2.36, "Mn–B": 2.37}}, "structure": {"cell": {"a": 2.999, "c": 3.207}, "sites": [[{"Al": 0.5, "Mn": 0.5}, "1a", 0, 0, 0], ["B", "2d", "1/3", "2/3", 0.5]], "relaxed_in": "r²SCAN", "starting_structure": "one between the relaxed AlB2 and MnB2, both begun in the structure of AlB2, which is a calculated one from the Materials Project"}, "ground_state": {"method": "r²SCAN", "program": "dft", "energy_above_hull_meV_per_atom": 52}, "notes_on_the_results": {"notes": ["Among measured and predicted phases the hull is of Al23B50 (P-1), MnB4 (Pnnm) and Mn3AlB4 (Pmmm), and lies 17 meV per atom below the end members in this structure, from which the mixing energy is taken.", "The mixing energy takes the end members on the cell's own k-points, and would be 35.5 meV per atom with them on their usual meshes. In our tests on small cells of metals, the k-points left errors of up to 4 meV per atom in the mixing energy.", "The cell's spins were started in the antiferromagnetic order that was found for MnB2. No other start was tried, so a lower state may exist, and a real alloy's spins may be disordered. The mixing energy is taken from each end member's own lowest state, which for AlB2 has no moments.", "The cell's net moment of 0.11 μB per atom doesn't count as a value, since it depends on how this one arrangement shares the atoms between the two directions of spin.", "The structure is the supercell's average, in AlB2's symmetry, and the atoms lie up to 0.11 Å from its sites. A learned potential took the relaxation's first steps, and DFT finished it.", "The formation energy is relative to antiferromagnetic δ-Mn (lower in r²SCAN than its usual form), fcc Al and α-rhombohedral B."]}, "run_times": {"this_property": ["r²SCAN single point, 3 runs (3 atoms): from 3 s (1,584 k-points, spin-polarised, light settings) to 5 s (448 k-points, spin-polarised) on 4 vCPUs (Intel Xeon), summing to 12 s.", "r²SCAN relaxation, 2 runs (3 atoms): 5 s (1,764 k-points, 5 steps) and 16 s (9,680 k-points, 7 steps) on 4 vCPUs.", "r²SCAN single point with band energies (3 atoms, 2,028 k-points, bands at 580 k-points): 11 s on 4 vCPUs (AMD EPYC 7R43).", "The learned potential PET-OMat, first guess at the structure, which DFT may not use (3 atoms): 9 s on 4 vCPUs (Intel Xeon).", "r²SCAN single point, 19 runs: from 3 s (6 atoms, 864 k-points, spin-polarised, light settings) to 24 s (3 atoms, 4,200 k-points) on 4 vCPUs (AMD EPYC), summing to 2.4 min.", "r²SCAN single point, 2 runs (spin-polarised): 24 s (6 atoms, 2,100 k-points) and 3.3 min (60 atoms, 210 k-points) on 16 vCPUs (AMD EPYC).", "r²SCAN relaxation, 4 runs (spin-polarised): from 6 s (3 atoms, 9×9×9 k-mesh, 2 steps) to 15 s (3 atoms, 1,911 k-points, 9 steps) on 4 vCPUs (AMD EPYC), summing to 44 s.", "r²SCAN relaxation, 4 runs (spin-polarised): from 6 s (6 atoms, 792 k-points, 9 steps) to 2.5 min (60 atoms, 100 k-points, 5 steps) on 16 vCPUs (AMD EPYC), summing to 2.9 min.", "r²SCAN single point with band energies, 2 runs (6 atoms, 2,048 k-points, spin-polarised): 6 s (bands at 330 k-points) and 7 s (bands at 1,046 k-points) on 16 vCPUs (AMD EPYC).", "r²SCAN single point with band energies, 2 runs (6 atoms, 2,048 k-points, spin-polarised): 11 s (bands at 40 k-points) and 12 s (bands at 38 k-points) on 4 vCPUs (AMD EPYC).", "The learned potential PET-OMat, relaxations of the shaken end members, with the choice of their supercell (60 atoms): 36 s on 4 vCPUs (Intel Xeon).", "icet and the learned potential PET-OMat, search for a special quasirandom structure, and its relaxation to start DFT from (60 atoms): 31 s on 4 vCPUs (AMD EPYC).", "Together these used 2.2 vCPU-hours.", "Its runs, timed or not, include those on its pure end members."]}}